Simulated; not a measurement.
{"property": "core-level binding energies and their shifts (XPS)", "surface": "fluorinated monoclinic HfO₂(001), with 7.6 bridging F per nm²", "species": "CO (carbon monoxide), adsorbed whole. Its C is bonded to 1 Hf of the surface.", "structure_from": "r²SCAN+rVV10 in our DFT code relaxed it, after a search with a learned potential. It's the lowest structure found in which the adsorbate stays whole, and its reactions, which may lead lower, weren't searched for. In that functional it lies at -0.63 eV from the clean slab and the free adsorbate.", "series": ["Core levels after adsorption of light diatomic gases on fluorinated monoclinic HfO₂(001), with 7.6 bridging F per nm², changing the molecule", "Core levels after adsorption of CO on monoclinic HfO₂(001), changing how the surface is ended"], "slab": "The slab was cut from the bulk crystal, with 4 trilayers, of which the lowest is held. Water was split on it, at places that were sought with the learned potential PET-MAD and ranked in r²SCAN+rVV10, and each OH was then replaced by F. Its back has the same ending, which is held too. Here its cell has 16 F, 57 O, 32 Hf and C in all, on 1.06 nm², which makes 0.95 of the added species per nm². A form in which half of the F have changed places with O is lower by about 0.01 eV for each F. The clean face is metastable, as a rearranged form of a slab of 104 atoms lies about 0.2 eV lower in r²SCAN+rVV10.", "definition": "A binding energy is the energy that takes one electron out of that atom's core shell, with the other electrons relaxed and the nuclei held, as in the main line of an X-ray photoelectron spectrum (XPS). It counts from the clean face's vacuum level, with the substrate's own lines held where they are on the clean face, as spectra are aligned in practice. A measured spectrum counts from the sample's Fermi level, and so lies several eV lower, so it's the distances between the lines here, the substrate's included, that compare with one. A shift is this line less the other, so that a positive one is a higher binding energy. Its initial-state part is the change in the depth of the shell's Kohn–Sham level without a hole, and its final-state part is the rest, which is negative where the hole is better screened. Satellites, multiplets and vibrations are left out.", "method": "Plane-wave PAW DFT in VASP 6.6.1, in r²SCAN, HSE06 and PBEsol, all on that one structure, with a cutoff of 450 eV, real-space projectors, Gaussian smearing of 0.05 eV, the Γ point, and the Coulomb kernel cut off across the vacuum. The PAW files are F, O, Hf_sv_GW and C. Each energy is the difference of two self-consistent total energies, with and without the hole (ΔSCF). The hole is spherical and has no spin, and the rest of the core is frozen. The runs have no spin. The electron leaves the slab. Our own classical correction turns the thin slab, with a hole in every cell, into a thick solid with one hole. It treats the hole as a charge in a layered dielectric (after Komsa and Pasquarello, Phys. Rev. Lett. 110, 095505, 2013), whose permittivity is the slab's own answer to a field in r²SCAN. With a hole the bands' fillings are held, with few or no empty bands, so VASP's warnings of too few bands and of their order are expected. The energy is minimised until a step gains under 3 meV, or for at most 16 steps (twice, if those still gain over 30), in PBEsol from the ground state's orbitals, and then in each other functional from the last one's. That aims at the state which grows out of the ground state, though where the hole pulls an empty level down, electrons can drift into it. Charges are Bader's, from critic2, and count the hole's own. They're only a rough guide to a shift, since a hole makes its atom's basin swell, and the border between two atoms of one element moves easily. So a species' gain of Bader electrons overstates what the hole draws from the slab, most of all where its atom is bonded to the surface. A bond here is a distance within about 0.4 Å of the sum of two covalent radii.", "scale": "The calculation gives only differences, so each functional is made to match one measured line of each element, which no shift depends on: C 1s at 290.84 eV in CH4 gas (as given by Wang and Chong, 2025); O 1s at 539.9 eV in H2O gas (as given by Ozaki et al., 2016); Hf 4f7/2 at 14.2 eV from the Fermi level in hafnium (as given by the X-Ray Data Booklet), with HSE06 made to match r²SCAN on HfCl4 gas instead. ", "known_errors": "Our lab check was on OH, water and small molecules on oxides, half of them on TiO₂. r²SCAN missed 14 measured shifts between two lines of one element in one sample by 0.30 eV on average, or 11% of their mean size (HSE06 by 0.31 eV and PBEsol by 0.29 eV), and by 1.1 at most, and had the right sign in 14 of the 14 of 0.2 eV or more. It missed 4 distances between lines of unlike elements by 0.34 eV on average, or 0.16% (HSE06 by 0.26 eV and PBEsol by 0.53 eV), and by 0.5 at most. That met our own marks. It had no case like this one, with such a species on this sort of substrate, so these values' errors may be larger. A transition metal's own line in a compound is less sure: r²SCAN missed 6 measured shifts of Ti, Cr, Fe and Co between gases by 0.45 eV on average, or 18% (HSE06 by 0.30 eV). The scale of Hf is set in a metallic crystal, and carries over to other materials less well. On such scales r²SCAN's binding energies of gases were off from measurements by -0.1 to +0.1 eV for Sn, -1.2 to -0.3 eV for Ti, -1.1 to -0.3 eV for Cr, +0.3 to +0.4 eV for Fe and +0.2 to +0.9 eV for Co (at most 0.3%), and no other element was tested. A distance between such a line and another element's has that error too, and shifts between like compounds should be surer. On the molecules by which we chose the PAW files, r²SCAN's shifts differed on average from those of all-electron PySCF, whose whole core relaxes, by 0.05 eV for C (1%; 10 molecules; 0.03 eV in the final-state part alone), 0.03 eV for O (2%; 8 molecules; 0.05 eV in the final-state part alone) and 0.04 eV for Hf (2%; 3 molecules; 0.25 eV in the final-state part alone). In tests on a few insulators and semiconductors, a line moved by 0.03 eV on average and 0.16 at most with the holes twice as far apart, at the same coverage (21 holes, in PBEsol); by 0.03 eV on average and 0.10 at most with a thicker slab (9 holes, in PBEsol); by 0.01 eV on average and 0.08 at most with a finer k-mesh (15 holes, in PBEsol); by 0.03 eV on average and 0.13 at most with a cutoff of 600 eV and exact projectors (9 holes, in r²SCAN). Between our thin slabs of one compound, the distance of the substrate's own lines from each other varies by up to about 0.4 eV (0.7 in SrTiO₃). No shift of a surface species from a free molecule was checked against measurements, and such a one also has the error of the face's vacuum level. The lines are for this coverage, and include the field of the species in the other cells. In three PBEsol tests outside metals, a quarter of the coverage moved a line by 0.14 to 0.37 eV, or 14 to 27% of the species' change to the vacuum level. A line also depends on its structure: bonds 0.02 Å shorter moved one molecule's Hf 4f by 0.22 eV.", "substrate": {"about": "Its own lines are of a hole on one atom near the clean slab's middle, which is only 5 Å under its outermost atoms, moved by their initial-state shifts to the mean of that element's atoms there.", "binding_energy_eV": {"Hf 4f7/2": {"r²SCAN": 22.56, "HSE06": 22.59, "PBEsol": 22.15}, "O 1s": {"r²SCAN": 536.44, "HSE06": 536.48, "PBEsol": 536.52}}, "standard_deviation_of_those_atoms'_levels_in_r²SCAN_eV": {"Hf": 0.04, "O": 0.17}, "electronic_permittivity_in_the_slab's_middle_in_r²SCAN": 4.3, "change_of_the_vacuum_level_from_the_clean_face's_in_r²SCAN_eV": -0.31}, "lines": [{"line": "C 1s", "atom": "C1", "which_is": "C in CO, bonded to O, and to Hf of the surface", "atoms_like_it_with_itself": 1, "bond_lengths_ang": {"O": [1.12], "surface Hf": [2.51]}, "height_over_the_clean_face's_outermost_heavy_atom_ang": 1.2, "binding_energy_eV": {"r²SCAN": null, "HSE06": null, "PBEsol": null}}, {"line": "O 1s", "atom": "O2", "which_is": "O in CO, bonded to C", "atoms_like_it_with_itself": 1, "bond_lengths_ang": {"C": [1.12]}, "height_over_the_clean_face's_outermost_heavy_atom_ang": 2.2, "doubt": "Its energy was slow to settle, probably as electrons drifted into a level that the hole pulls down. So every functional's value may include some or all of that transfer, and a measured line may be split, or lie higher. ", "binding_energy_eV": {"r²SCAN": 541.51, "HSE06": 541.81, "PBEsol": 541.38}, "shifts": [{"from": "the substrate's own line", "eV": {"r²SCAN": 5.08, "HSE06": 5.33, "PBEsol": 4.87}, "initial-state_part_in_r²SCAN_eV": 3.33, "final-state_part_in_r²SCAN_eV": 1.75}, {"from": "free CO's O bonded to C", "eV": {"r²SCAN": -1.14, "HSE06": -0.8, "PBEsol": -1.36}, "initial-state_part_in_r²SCAN_eV": 1.36, "final-state_part_in_r²SCAN_eV": -2.5}], "in_r²SCAN": {"bader_charge_without_and_with_the_hole_e": [-1.1, -0.62], "species'_gain_of_bader_electrons_with_the_hole": 0.43, "correction_for_the_hole's_images_already_included_eV": 3.21}}, {"line": "Hf 4f7/2", "atom": "Hf3", "which_is": "surface Hf bonded to 4 O and 2 F, and to C of the species", "atoms_like_it_with_itself": 1, "bond_lengths_ang": {"O": [1.94, 2.04, 2.12, 2.21], "F": [2.1, 2.15], "species C": [2.51]}, "height_over_the_clean_face's_outermost_heavy_atom_ang": -1.1, "binding_energy_eV": {"r²SCAN": 22.72, "HSE06": 22.75, "PBEsol": 22.3}, "shifts": [{"from": "the substrate's own line", "eV": {"r²SCAN": 0.16, "HSE06": 0.16, "PBEsol": 0.16}, "initial-state_part_in_r²SCAN_eV": -0.15, "final-state_part_in_r²SCAN_eV": 0.31}], "in_r²SCAN": {"bader_charge_without_and_with_the_hole_e": [2.64, 2.81], "correction_for_the_hole's_images_already_included_eV": 2.86}}], "agreement_of_the_functionals": {"shifts_whose_sign_they_agree_on": 3, "shifts_whose_sign_they_disagree_on": 0, "their_mean_span": "0.34 eV, or 16% of the shifts' mean size"}, "clean_face's_top_atoms'_binding_energies_in_r²SCAN_eV": ["Hf bonded to 4 O and 2 F, 1.1 Å deep: 22.73", "O bonded to 2 Hf, 0.2 Å deep: 535.68", "Hf bonded to 5 O and 2 F, 1.4 Å deep: 22.87", "O bonded to 3 Hf, 1.7 Å deep: 536.38", "O bonded to 4 Hf, 2.5 Å deep: 536.84"], "structure": {"about": "In Å, with z along the outward normal. The atoms with lines are numbered, and the rest of the species and the slab's nearest atoms follow.", "cell_ang": [[10.179, 0.0, 0.0], [0.0, 10.368, 0.0], [0.0, 0.0, 23.0]], "atoms": ["C1 0.00 0.00 0.00", "O2 0.29 0.40 1.01", "Hf3 -0.96 -0.66 -2.22", "O -2.31 0.45 -1.38", "O 0.37 0.72 -2.89", "F -1.94 -2.15 -1.12", "O -1.50 -2.19 -3.60", "F 0.70 -1.98 -1.84", "O -1.97 0.35 -3.91", "O 2.86 0.46 -1.37", "Hf -3.03 1.83 -2.56", "Hf -3.00 -3.35 -2.53", "Hf -0.39 1.45 -4.82", "Hf -2.61 -1.18 -5.25"]}, "run_times": ["the ground state of a slab in VASP, in PBEsol and then r²SCAN and then HSE06, with its answer to a field (106 atoms): 1,958 s on 16 vCPUs (AMD EPYC).", "a core hole of a slab in VASP, in PBEsol and then r²SCAN and then HSE06, 3 runs (106 atoms): 1,599 to 1,961 s each on 16 vCPUs (AMD EPYC, Intel Xeon)."]}